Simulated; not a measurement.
{"subject": "A step of wet etching: the W–O bond of WO₂(OH)–OWO₂OH, attacked in water by HF with H₃O⁺, with 3 further water molecules", "context": "The cluster is a free molecule that stands for one site of WO₃, as on the metal in an oxidising bath, with no lattice to hold it. A metal starts with at most four neighbours here, fewer than it has in many solids, and so may react far more easily than its film. Its levels include its uptake of water, which is taken to be fast, so they aren't like for like with a nonmetal's. It can take up only the case's own few waters, which it shares with any second metal, so it may still have too few. The etchant is met in acidified HF. Clusters and etchants are crossed systematically, so this needn't be a workable etch, and one step's rate isn't a film's etch rate.", "cluster_smiles": "[O]=[W](=[O])([OH])[O:2][W:1](=[O])(=[O])[OH]", "etchant_smiles": "[FH:3].[OH3+]", "numbered_atoms": "1 is the centre, 2 leaves it, and 3 or an atom like it attacks. Protons on N, O, S and halogens are free to move, so the names are of the starting forms.", "total_charge": 1, "method": {"search": "A learned potential (OrbMol-v2), with a correction for the solvent that we fitted to DFT, searched at random for the complexes, intermediates and saddles, with protons passing directly or by way of the other molecules. It kept only paths on which the named etchant breaks the named bond, though a water may bind the centre too, and which leave the cluster's other bonds whole. So an attack by another of the molecules, on another bond or on a capping group may be faster. It also left out structures with a further bridge to a metal, which can be much lower. Most of that search ran on a quicker network that we taught to copy the potential, which then refined the lowest. A second search tried more of the waters on each metal, and other ways of sharing them and their protons, at the minima and saddles of the likelier paths, and a third did so again at those that then seemed to decide the barrier. DFT converged those that seemed clearly lower, and ωB97M-V chose among them. B3LYP-D4 binds each of a metal's ligands about 10 kJ/mol more weakly than ωB97M-V. That, and its liking for H₃O⁺, were then allowed for in choosing those forms, the paths and the side wells. All structures are closed shells, so no path by way of radicals, or of the solid's own electrons and holes, was searched.", "structures_and_vibrations": "B3LYP-D4 in PySCF, in a C-PCM continuum of water with SMD's radii (but at least 2 Å for metals), then converged the lowest candidates, followed each saddle downhill to both its ends by relaxations in short steps, and gave the vibrations, by differences of its forces. Its basis is def2-SVP on H to F, and def2-TZVP on heavier atoms without the main groups' f functions, with diffuse functions on N, chalcogens and halogens. Every structure, vibration and energy here is from DFT or beyond. ", "energies": "Final energies are single points by PySCF, in the def2-TZVPD basis with density fitting, in SMD's continuum of water at 25 °C, with SMD18's radii for Br and I and at least 2 Å for each metal. Elements past Kr have def2's scalar-relativistic core potentials, and there is no other relativity, no spin–orbit coupling and no counterpoise correction. The second continuum is C-PCM, with 1.2 times the van der Waals radii (1.32 Å for H, and at least 2.4 Å for metals) and no surface tensions. The values in a vacuum are on the same structures. There most ions with two or more negative charges don't bind their last electrons, which only the basis holds in. CCSD(T) is a composite estimate of its basis limit in a vacuum, with ωB97M-V's solvation energy added: Hartree–Fock in quadruple zeta, MP2's correlation extrapolated from triple and quadruple zeta (both by PySCF), and Psi4's DLPNO-CCSD(T) less its local MP2 in triple zeta, with its normal cut-offs, but for a tight one on pairs and looser ones on triples. The bases are jun-cc-pV(n+d)Z for H, B to F and Al to Cl, cc-pwCVnZ for the d block, and aug-cc-pwCVnZ less its highest diffuse shell for the heavier p block, with core potentials from Cu on. The d block's outer cores and the heavier p block's d shells are correlated, and other cores are frozen. On 14 small reactions of ours, the local approximation was 0.014 eV (0.6% of their mean size) from canonical CCSD(T) on average, and at most 0.04 eV (3%), and bound every complex a little too weakly.", "charges_and_bond_orders": "Charges, Wiberg's bond orders (both in intrinsic atomic orbitals) and frontier levels are ωB97M-V's in SMD. Atoms are numbered by their lines in that point's own structure, and angles are in degrees.", "free_energies": "A free energy adds to each method's energy the zero-point and thermal terms of a rigid rotor and harmonic oscillator, with Grimme's free-rotor entropy for soft modes, at 1 mol/L. Each state is the lowest arrangement that was found for it, with no symmetry number or entropy of conformers, so values are for one bond. Changes of conformer and of hydrogen bonds, the moves of protons away from an intermediate's centre or within the reactants' and products' complexes, and a metal's uptake of water are all taken to be fast.", "barriers_and_rates": "The barrier is the largest rise in free energy along the path, from the separate reactants, their complex, or any intermediate that is reached before that rise's top. B3LYP-D4, with estimated thermal terms, judges which minima off the path are so reached. But where such a minimum seemed deep enough to raise the barrier, and its way in lay within about 30 kJ/mol of that top, ωB97M-V at 25 °C settles it for all methods. Every method's barrier is along the path that is lowest by ωB97M-V, which needn't be its own lowest. Rates are Eyring's, with no tunnelling or recrossing. The continuum is that of pure water at 25 °C at every temperature, which is a rough stand-in for a hot or concentrated bath, and its own entropy is counted in the energy. Bringing molecules together costs a gas's entropy here, so a barrier from the separate reactants probably grows too fast with temperature, by roughly 15 kJ/mol in 100 K, and these rates give no reliable activation energy."}, "known_errors": "These calculations missed their check against measurements, in every method. On 31 measured rates of molecules in water, ωB97M-V's barriers are 13 kJ/mol (17%) off on average, which is over a hundredfold in rate. It orders 49 of 53 clearly different pairs of molecules' rates rightly, but its differences are about as far off as the measured ones are large. Against 19 etch rates of Si, Ge and their compounds, each taken as one site's barrier, it's 27 kJ/mol (30%) off, and orders only 16 of 21 clear pairs rightly, so it doesn't predict selectivities. Its 22 activation energies are 30 kJ/mol (51%) too low on average. No molecule tested an oxidation, fluoride's attack on Si, or any bond of Si or Ge but Si–O, and nothing tested HfO₂, ZrO₂, a low-k film or any III–V compound but AlN. For metals, ωB97M-V's barriers are 15 kJ/mol (29%) too low on average for eight exchanges on dissolved Al and Ga. Against nine etch rates of metals' oxides they are 44 (54%) too low, and order only 8 of 14 clear pairs rightly. In our own tests, three new searches in place of the one, with an earlier and less thorough way of following them up, moved 102 barriers by 4 kJ/mol (6%) on average, 13 of them by over 10, and by at most 26. Converging and vibrating the structures again in a triple-zeta basis on every atom moved 21 smaller cases' barriers by 1.2 kJ/mol (1.4%) on average, and by at most 4. The forces leave out the grid's response. Adding it, on a finer grid, moved 34 structures' free energies by 0.3 kJ/mol on average (0.4% of a typical barrier), and by at most 3.", "separate_reactants": {"about": "The zero of every level is the cluster alone at 1 mol/L, and the etchant together with its waters at 1 mol/L, each in the continuum. That leaves out the coming together of HF and H₃O⁺ from a dilute bath, whose free energy is +21 kJ/mol by ωB97M-V at 1 mol/L, from three waters round each. Its metal has taken up no more water there, so the other levels include any that it then binds.", "cluster": {"centre": "W6", "centre's_charge": 2.16, "centre's_neighbours": [{"atoms": "W6–O5", "group": "O(W), which leaves", "length_ang": 1.892, "bond_order": 0.8, "charge": -0.81, "hydrogen_bonds_accepted": 0}, {"atoms": "W6–O7", "group": "OH", "length_ang": 1.877, "bond_order": 0.91, "charge": -0.78, "hydrogen_bonds_accepted": 0, "angle_from_the_leaving_atom": 113}, {"atoms": "W6–O8", "group": "O", "length_ang": 1.726, "bond_order": 1.68, "charge": -0.71, "hydrogen_bonds_accepted": 0, "angle_from_the_leaving_atom": 110}, {"atoms": "W6–O9", "group": "O", "length_ang": 1.725, "bond_order": 1.69, "charge": -0.71, "hydrogen_bonds_accepted": 0, "angle_from_the_leaving_atom": 109}], "highest_filled_eV": -11.31, "lowest_empty_eV": 0.129, "imaginary_modes_counted_as_real_per_cm": ["20i"]}, "etchant_with_its_waters": {"molecules": "HF + H₃O⁺ + 3 H₂O", "highest_filled_eV": -12.274, "imaginary_modes_counted_as_real_per_cm": ["30i"]}}, "mechanism": "binding first: the metal takes a new group, beside its waters or in place of one, and the bond breaks afterwards", "lowest_path_found": [{"point": "the reactants' complex", "molecules": "W₂H₁₁O₁₁⁺ + HF", "free_energy_at_25_C_kJ_per_mol": {"ωB97M-V": -28.6, "PBE0-D3(BJ)": -3.3, "r²SCAN-D4": -23.4, "LC-ωPBE-D3(BJ)": -26.4, "ωB97M-V in C-PCM": -64.7}, "energy_without_thermal_terms_by_ωB97M-V_kJ_per_mol": -110.2, "centre": "W6", "centre's_charge": 2.15, "centre's_neighbours": [{"atoms": "W6–O5", "group": "O(W), which leaves", "length_ang": 1.863, "bond_order": 0.92, "charge": -0.78, "hydrogen_bonds_accepted": 0}, {"atoms": "W6–O8", "group": "O", "length_ang": 1.708, "bond_order": 1.86, "charge": -0.57, "hydrogen_bonds_accepted": 0, "angle_from_the_leaving_atom": 103}, {"atoms": "W6–O9", "group": "OH₂", "length_ang": 2.179, "bond_order": 0.34, "charge": -0.69, "hydrogen_bonds_accepted": 0, "angle_from_the_leaving_atom": 80}, {"atoms": "W6–O11", "group": "OH₂", "length_ang": 2.294, "bond_order": 0.23, "charge": -0.74, "hydrogen_bonds_accepted": 0, "angle_from_the_leaving_atom": 80}, {"atoms": "W6–O13", "group": "OH", "length_ang": 1.906, "bond_order": 0.85, "charge": -0.76, "hydrogen_bonds_accepted": 1, "angle_from_the_leaving_atom": 93}, {"atoms": "W6–O14", "group": "OH", "length_ang": 1.9, "bond_order": 0.9, "charge": -0.76, "hydrogen_bonds_accepted": 0, "angle_from_the_leaving_atom": 154}]}, {"point": "saddle 1", "what": "Between the two ends of its descents, W6–F10 forms and H17 moves from F10 to O4.", "unstable_mode_per_cm": "58i", "that_mode_mostly_changes": ["W6–F10"], "free_energy_at_25_C_kJ_per_mol": {"ωB97M-V": -7.7, "PBE0-D3(BJ)": 11.3, "r²SCAN-D4": -6.5, "LC-ωPBE-D3(BJ)": -7.0, "ωB97M-V in C-PCM": -40.5}, "energy_without_thermal_terms_by_ωB97M-V_kJ_per_mol": -79.9, "centre": "W6", "centre's_charge": 2.18, "centre's_neighbours": [{"atoms": "W6–O5", "group": "O(W), which leaves", "length_ang": 1.841, "bond_order": 1.03, "charge": -0.77, "hydrogen_bonds_accepted": 0}, {"atoms": "W6–O7", "group": "OH", "length_ang": 1.916, "bond_order": 0.8, "charge": -0.77, "hydrogen_bonds_accepted": 1, "angle_from_the_leaving_atom": 89}, {"atoms": "W6–O8", "group": "O", "length_ang": 1.705, "bond_order": 1.81, "charge": -0.6, "hydrogen_bonds_accepted": 0, "angle_from_the_leaving_atom": 107}, {"atoms": "W6–O9", "group": "OH", "length_ang": 1.886, "bond_order": 0.94, "charge": -0.74, "hydrogen_bonds_accepted": 0, "angle_from_the_leaving_atom": 149}, {"atoms": "W6–F10", "group": "FH", "length_ang": 3.148, "bond_order": 0, "charge": -0.55, "hydrogen_bonds_accepted": 0, "angle_from_the_leaving_atom": 83}, {"atoms": "W6–O13", "group": "OH₂", "length_ang": 2.082, "bond_order": 0.44, "charge": -0.7, "hydrogen_bonds_accepted": 0, "angle_from_the_leaving_atom": 82}], "other_changing_bonds": [{"atoms": "O4–H17", "length_ang": 1.491, "bond_order": 0.2}, {"atoms": "F10–H17", "length_ang": 0.983, "bond_order": 0.6}]}, {"point": "intermediate 1", "what": "an intermediate with the bond whole, and a new group other than water on the metal", "molecules": "W₂H₁₀O₁₀F⁺ + H₂O", "free_energy_at_25_C_kJ_per_mol": {"ωB97M-V": -64.9, "PBE0-D3(BJ)": -34.1, "r²SCAN-D4": -56.0, "LC-ωPBE-D3(BJ)": -62.0, "ωB97M-V in C-PCM": -100.2}, "energy_without_thermal_terms_by_ωB97M-V_kJ_per_mol": -154.6, "centre": "W6", "centre's_charge": 2.11, "centre's_neighbours": [{"atoms": "W6–O5", "group": "O(W), which leaves", "length_ang": 1.929, "bond_order": 0.71, "charge": -0.79, "hydrogen_bonds_accepted": 0}, {"atoms": "W6–O7", "group": "OH₂", "length_ang": 2.336, "bond_order": 0.21, "charge": -0.73, "hydrogen_bonds_accepted": 0, "angle_from_the_leaving_atom": 82}, {"atoms": "W6–O8", "group": "O", "length_ang": 1.727, "bond_order": 1.71, "charge": -0.68, "hydrogen_bonds_accepted": 0, "angle_from_the_leaving_atom": 100}, {"atoms": "W6–O9", "group": "OH₂", "length_ang": 2.265, "bond_order": 0.26, "charge": -0.73, "hydrogen_bonds_accepted": 0, "angle_from_the_leaving_atom": 80}, {"atoms": "W6–F10", "group": "F", "length_ang": 1.923, "bond_order": 0.61, "charge": -0.55, "hydrogen_bonds_accepted": 0, "angle_from_the_leaving_atom": 152}, {"atoms": "W6–O13", "group": "O", "length_ang": 1.741, "bond_order": 1.62, "charge": -0.7, "hydrogen_bonds_accepted": 1, "angle_from_the_leaving_atom": 98}]}, {"point": "held point 1", "what": "No lower saddle was found for this part, in which W6–O5 breaks. In its place this is the structure relaxed with O5–W6 held apart, from which DFT falls to the bonded side when it's let go.", "force_left_on_that_bond_eV_per_ang": 0.03, "free_energy_at_25_C_kJ_per_mol": {"ωB97M-V": -15.5, "PBE0-D3(BJ)": 9.9, "r²SCAN-D4": -5.2, "LC-ωPBE-D3(BJ)": -13.2, "ωB97M-V in C-PCM": -27.9}, "energy_without_thermal_terms_by_ωB97M-V_kJ_per_mol": -100.6, "centre": "W6", "centre's_charge": 2.17, "centre's_neighbours": [{"atoms": "W6–O5", "group": "O(W), which leaves", "length_ang": 3.659, "bond_order": 0, "charge": -0.67, "hydrogen_bonds_accepted": 0}, {"atoms": "W6–O8", "group": "O", "length_ang": 1.736, "bond_order": 1.62, "charge": -0.69, "hydrogen_bonds_accepted": 1, "angle_from_the_leaving_atom": 69}, {"atoms": "W6–O9", "group": "O", "length_ang": 1.718, "bond_order": 1.74, "charge": -0.67, "hydrogen_bonds_accepted": 0, "angle_from_the_leaving_atom": 173}, {"atoms": "W6–F10", "group": "F", "length_ang": 1.925, "bond_order": 0.61, "charge": -0.55, "hydrogen_bonds_accepted": 0, "angle_from_the_leaving_atom": 76}, {"atoms": "W6–O13", "group": "OH", "length_ang": 1.934, "bond_order": 0.76, "charge": -0.78, "hydrogen_bonds_accepted": 1, "angle_from_the_leaving_atom": 85}, {"atoms": "W6–O14", "group": "OH₂", "length_ang": 2.159, "bond_order": 0.35, "charge": -0.71, "hydrogen_bonds_accepted": 0, "angle_from_the_leaving_atom": 67}], "other_imaginary_modes_counted_as_real_per_cm": ["48i"]}, {"point": "the products' complex", "molecules": "WH₇O₆⁺ + WH₅O₅F", "free_energy_at_25_C_kJ_per_mol": {"ωB97M-V": -44.3, "PBE0-D3(BJ)": -12.8, "r²SCAN-D4": -33.4, "LC-ωPBE-D3(BJ)": -41.6, "ωB97M-V in C-PCM": -76.4}, "energy_without_thermal_terms_by_ωB97M-V_kJ_per_mol": -127.8, "centre": "W6", "centre's_charge": 2.13, "centre's_neighbours": [{"atoms": "W6–O5", "group": "OH₂(W), which leaves", "length_ang": 3.898, "bond_order": 0, "charge": -0.73, "hydrogen_bonds_accepted": 0}, {"atoms": "W6–O7", "group": "OH₂", "length_ang": 2.275, "bond_order": 0.25, "charge": -0.74, "hydrogen_bonds_accepted": 0}, {"atoms": "W6–O8", "group": "O", "length_ang": 1.727, "bond_order": 1.71, "charge": -0.68, "hydrogen_bonds_accepted": 0}, {"atoms": "W6–O9", "group": "OH", "length_ang": 1.95, "bond_order": 0.71, "charge": -0.78, "hydrogen_bonds_accepted": 1}, {"atoms": "W6–F10", "group": "F", "length_ang": 1.922, "bond_order": 0.61, "charge": -0.55, "hydrogen_bonds_accepted": 0}, {"atoms": "W6–O13", "group": "O", "length_ang": 1.74, "bond_order": 1.62, "charge": -0.68, "hydrogen_bonds_accepted": 1}, {"atoms": "W6–O14", "group": "OH₂", "length_ang": 2.295, "bond_order": 0.24, "charge": -0.72, "hydrogen_bonds_accepted": 0}]}], "barrier": {"at_25_C_kJ_per_mol": {"ωB97M-V": 49.4, "PBE0-D3(BJ)": 44.1, "r²SCAN-D4": 50.8, "LC-ωPBE-D3(BJ)": 48.8, "ωB97M-V in C-PCM": 72.3}, "range_over_the_methods_kJ_per_mol": 28.2, "that_range_as_percent_of_ωB97M-V's_barrier": 57, "by_ωB97M-V_it_runs": "from intermediate 1 to held point 1", "its_parts_by_ωB97M-V_kJ_per_mol": {"energy_in_a_vacuum": 65.2, "the_continuum": -11.2, "zero_point_energy": -3.4, "thermal_enthalpy": -0.5, "minus_T_times_entropy": -0.7}, "the_same_rise_by_the_structures'_B3LYP-D4_kJ_per_mol": 43.6}, "rates": [{"celsius": 25, "barrier_by_ωB97M-V_kJ_per_mol": 49.4, "log10_of_the_rate_per_second_with_1_mol_per_L_of_etchant_with_its_parts_together": {"ωB97M-V": 4.1, "PBE0-D3(BJ)": 5.1, "r²SCAN-D4": 3.9, "LC-ωPBE-D3(BJ)": 4.2, "ωB97M-V in C-PCM": 0.1}}, {"celsius": 80, "barrier_by_ωB97M-V_kJ_per_mol": 49.8, "log10_of_the_rate_per_second_with_1_mol_per_L_of_etchant_with_its_parts_together": {"ωB97M-V": 5.5, "PBE0-D3(BJ)": 6.3, "r²SCAN-D4": 5.3, "LC-ωPBE-D3(BJ)": 5.6, "ωB97M-V in C-PCM": 2.1}}], "other_minima": [{"point": "intermediate 2", "what": "an intermediate with the bond whole, and a new group other than water on the metal", "molecules": "W₂H₁₀O₁₀F⁺ + H₂O", "free_energy_at_25_C_kJ_per_mol": {"ωB97M-V": -44.3, "PBE0-D3(BJ)": -10.7, "r²SCAN-D4": -30.5, "LC-ωPBE-D3(BJ)": -40.3, "ωB97M-V in C-PCM": -69.8}, "energy_without_thermal_terms_by_ωB97M-V_kJ_per_mol": -132.4, "centre": "W6", "centre's_charge": 2.13, "centre's_neighbours": [{"atoms": "W6–O5", "group": "OH(W), which leaves", "length_ang": 2.025, "bond_order": 0.55, "charge": -0.79, "hydrogen_bonds_accepted": 0}, {"atoms": "W6–O7", "group": "OH₂", "length_ang": 2.28, "bond_order": 0.24, "charge": -0.74, "hydrogen_bonds_accepted": 0, "angle_from_the_leaving_atom": 81}, {"atoms": "W6–O8", "group": "O", "length_ang": 1.721, "bond_order": 1.76, "charge": -0.64, "hydrogen_bonds_accepted": 0, "angle_from_the_leaving_atom": 97}, {"atoms": "W6–O9", "group": "OH₂", "length_ang": 2.279, "bond_order": 0.25, "charge": -0.73, "hydrogen_bonds_accepted": 0, "angle_from_the_leaving_atom": 81}, {"atoms": "W6–F10", "group": "F", "length_ang": 1.905, "bond_order": 0.65, "charge": -0.53, "hydrogen_bonds_accepted": 0, "angle_from_the_leaving_atom": 154}, {"atoms": "W6–O13", "group": "O", "length_ang": 1.733, "bond_order": 1.66, "charge": -0.66, "hydrogen_bonds_accepted": 1, "angle_from_the_leaving_atom": 95}]}], "net_reaction": {"about": "That bond's reaction with the neutral reagent, between separate molecules in the continuum with no explicit water, each at 1 mol/L but for water, which is pure. Against eight measured equilibria, ωB97M-V's net reactions are 28 kJ/mol (109%) too favourable for the four in which HF replaces a borate's OH, and 6 (47%) off on average for the rest. Against the NBS tables (Wagman et al., J. Phys. Chem. Ref. Data 11, Suppl. 2, 1982), ωB97M-V in SMD hydrates a lone HF 14 kJ/mol (43%) too weakly, and a water 4 kJ/mol (16%) too strongly, which by itself makes the side with HF too high.", "smiles": "F + [O]=[W](=[O])([OH])[O][W](=[O])(=[O])[OH] >> [O]=[W](=[O])([OH])[F] + [O]=[W](=[O])([OH])[OH]", "free_energy_at_25_C_kJ_per_mol": {"ωB97M-V": -12.1, "PBE0-D3(BJ)": -7.8, "r²SCAN-D4": -14.9, "LC-ωPBE-D3(BJ)": -10.4, "CCSD(T)": 1.3, "ωB97M-V in C-PCM": -11.5}, "energy_without_thermal_terms_by_ωB97M-V_kJ_per_mol": -3.3}, "other_saddles_or_held_points": {"about": "These are the structures' own B3LYP-D4 energies, with no thermal terms, above the reactants' complex. None is on the paths above.", "list": [{"between": ["intermediate 2", "intermediate 1"], "is_a_saddle": true, "energy_kJ_per_mol": -5.4, "changing_bonds_ang": ["O–H 1.24", "O–H 1.18"]}, {"between": ["the products' complex", "intermediate 2"], "is_a_saddle": true, "energy_kJ_per_mol": 14.6, "changing_bonds_ang": ["O–W 3.17"]}, {"between": ["intermediate 1", "an intermediate with the bond whole, and a new group other than water on the metal"], "is_a_saddle": true, "energy_kJ_per_mol": 21.2, "changing_bonds_ang": ["W–F 2.29", "F–H 1.28", "O–H 1.11"]}, {"between": ["the products' complex", "an intermediate with the bond whole, and a new group other than water on the metal"], "is_a_saddle": false, "energy_kJ_per_mol": 25.1, "changing_bonds_ang": ["O–W 3.66"]}, {"between": ["the reactants' complex", "an intermediate with the bond whole, and a new group other than water on the metal"], "is_a_saddle": true, "energy_kJ_per_mol": 25.9, "changing_bonds_ang": ["W–F 3.28"]}, {"between": ["intermediate 2", "an intermediate with the bond whole, and a new group other than water on the metal"], "is_a_saddle": true, "energy_kJ_per_mol": 33.7, "changing_bonds_ang": ["O–H 1.44", "O–H 1.67", "O–H 1.06"]}]}, "starts_in_the_search": 10122, "doubts": ["Some of these results are doubtful; see the notes after them."], "series": ["MO₂(OH)–OMO₂OH, in which what changes is the element M", "WO₂(OH)–OWO₂OH with each etchant"], "structures_ang": {"the separate cluster": ["O -0.228 2.588 -0.839", "W -0.956 1.049 -1.123", "O -0.570 0.574 -2.736", "O -2.811 1.260 -0.918", "O -0.239 -0.227 0.076", "W 1.154 -0.671 1.278", "O 2.332 -1.953 0.576", "O 2.083 0.738 1.639", "O 0.449 -1.233 2.748", "H -3.438 0.774 -1.482", "H 2.223 -2.899 0.780"], "the reactants' complex": ["O -1.110 1.561 3.131", "W -0.329 0.156 2.091", "O -0.790 -1.138 3.129", "O 1.392 0.387 2.415", "O -0.041 -0.846 0.449", "W -0.182 -1.503 -1.288", "O 0.012 2.012 0.566", "O -0.593 -3.142 -1.039", "O 1.951 -1.779 -0.945", "F 3.147 -0.205 0.841", "O 0.496 0.647 -1.713", "O -2.283 0.350 1.017", "O -1.922 -0.765 -1.534", "O 0.341 -1.659 -3.108", "H 2.533 -1.878 -1.717", "H 2.410 -1.194 -0.288", "H -1.077 2.485 2.835", "H -2.323 0.074 0.071", "H 0.347 1.265 -0.956", "H 0.188 1.090 -2.519", "H -2.784 1.177 1.109", "H 2.452 0.065 1.516", "H -0.757 2.595 0.437", "H -2.665 -1.358 -1.743", "H 0.845 -0.990 -3.600", "H 0.742 2.593 0.843"], "saddle 1": ["O 2.400 -0.266 -2.615", "W 1.299 0.198 -1.135", "O 1.792 1.851 -0.964", "O 2.080 -0.615 0.204", "O -0.471 0.358 -0.242", "W -1.622 -0.271 1.050", "O -1.673 -1.947 0.123", "O -3.137 0.447 0.741", "O -1.877 -1.108 2.720", "F 0.961 -1.729 2.103", "O 0.357 -1.843 -1.662", "O -0.132 0.778 -2.818", "O -0.662 1.164 2.213", "O 0.815 3.013 1.387", "H -2.113 -2.721 0.512", "H -1.157 -1.553 3.203", "H 1.461 -1.316 1.366", "H 0.028 0.363 -3.683", "H 0.036 -1.937 -2.574", "H -0.408 -2.071 -1.076", "H -0.060 1.946 1.860", "H -1.082 0.681 -2.634", "H -0.788 1.218 3.174", "H 2.434 -1.172 -2.963", "H 1.211 2.718 0.536", "H 0.309 3.814 1.175"], "intermediate 1": ["O 1.307 0.152 -3.094", "W 0.042 -0.470 -1.850", "O 0.339 -2.147 -1.939", "O -0.514 1.763 -1.709", "O 0.997 -0.016 -0.295", "W 1.579 1.233 1.055", "O -0.713 1.308 1.501", "O 3.286 0.983 0.973", "O 1.292 -0.628 2.312", "F 1.492 1.972 2.828", "O -1.501 -0.405 -2.955", "O -1.522 -0.679 -0.296", "O 1.328 2.692 0.138", "O -0.705 -2.298 1.581", "H -0.710 2.243 -2.530", "H -2.151 0.316 -2.950", "H -0.975 1.021 2.391", "H 0.082 2.332 -1.170", "H -1.231 0.753 0.879", "H 1.251 -0.505 3.275", "H -2.415 -0.889 -0.619", "H 1.902 -0.461 -3.557", "H -1.286 -1.353 0.419", "H 0.560 -1.257 2.072", "H -1.343 -2.502 2.286", "H -0.394 -3.159 1.254"], "held point 1": ["O -2.900 0.698 -2.107", "W -1.765 0.542 -0.590", "O -2.598 1.421 0.643", "O -0.683 -0.509 0.901", "O -0.475 1.581 -1.074", "W 2.720 -0.182 -0.812", "O 0.493 1.069 2.652", "O 1.811 -0.747 -2.179", "O 4.269 -0.922 -0.878", "F 3.180 1.543 -1.531", "O -0.818 -1.188 -1.700", "O -3.169 -1.238 -0.147", "O 1.808 -1.305 0.472", "O 2.388 1.216 0.799", "H -0.412 0.084 1.661", "H 0.752 0.700 3.513", "H -3.852 0.518 -2.021", "H 2.524 2.162 0.619", "H 0.121 -1.038 -1.977", "H -1.306 -1.500 -2.479", "H -3.004 -1.699 0.694", "H -3.235 -1.934 -0.823", "H 0.179 -0.942 0.636", "H 2.176 -1.391 1.368", "H 0.102 1.938 2.844", "H 1.692 1.126 1.518"], "the products' complex": ["O 0.761 0.433 -1.832", "W -0.802 1.195 -1.859", "O -1.444 0.838 -3.419", "O -1.584 -0.505 -0.885", "O -0.547 1.837 0.276", "W 0.931 -1.341 1.982", "O 2.151 -0.337 0.346", "O 0.429 -2.470 3.188", "O 0.003 -2.019 0.406", "F 2.483 -0.666 2.892", "O -0.418 3.031 -2.156", "O -2.923 1.771 -1.285", "O -0.136 0.018 2.185", "O 2.498 -2.896 1.357", "H -0.957 -1.126 -0.368", "H 2.222 -3.828 1.367", "H 2.939 -2.748 0.503", "H -2.437 -0.441 -0.425", "H 2.729 0.395 0.616", "H 0.285 -2.841 -0.025", "H -3.083 2.327 -0.504", "H -3.462 2.136 -2.007", "H 1.663 -0.041 -0.467", "H -1.023 2.601 0.639", "H 0.155 3.507 -1.531", "H -0.434 1.169 1.006"], "intermediate 2": ["O -2.201 -1.109 -1.202", "W -0.619 -0.595 -1.655", "O -0.803 1.074 -2.109", "O 0.246 -2.545 -0.817", "O -0.057 -0.137 0.308", "W 1.066 1.263 1.247", "O -0.272 2.637 0.014", "O 1.680 0.234 2.482", "O -0.840 1.447 2.484", "F 1.368 2.957 2.064", "O -0.506 -1.505 -3.320", "O 1.616 -0.331 -2.007", "O 2.312 1.289 0.043", "O -1.528 -1.192 2.165", "H 0.540 -3.188 -1.484", "H 0.217 -1.294 -3.935", "H 0.084 3.520 -0.178", "H 0.975 -2.461 -0.179", "H -0.540 2.239 -0.852", "H -1.286 0.577 2.614", "H 2.049 0.290 -1.374", "H -1.511 2.049 2.121", "H 2.158 -1.137 -2.015", "H -2.398 -1.533 1.901", "H -1.127 -1.882 2.718", "H -0.623 -0.666 0.964"]}, "notes_on_the_results": {"doubts": ["The highest point of the climb is held point 1, and no saddle, so the barrier is only a rough one."]}, "run_times": ["search by a learned potential (OrbMol-v2) plus a model of solvation (26 atoms): 645 s on 32 vCPUs (AMD EPYC).", "convergence of saddles, with the descents to their ends, by B3LYP-D4 in C-PCM water, in PySCF, 17 runs (26 atoms): 561 to 3,196 s each on 16 vCPUs (AMD EPYC, Intel Xeon).", "relaxation of the lowest candidates by B3LYP-D4 in C-PCM water, in PySCF, 8 runs (26 atoms): 411 to 979 s each on 16 vCPUs (AMD EPYC, Intel Xeon).", "search by a learned potential (OrbMol-v2) plus a model of solvation, 6 runs (11 to 26 atoms): 97 to 2,331 s each on 16 vCPUs (AMD EPYC, Intel Xeon).", "vibrations by B3LYP-D4 in C-PCM water, in PySCF, 8 runs (26 atoms): 738 to 1,128 s each on 32 vCPUs (AMD EPYC, Intel Xeon).", "def2-TZVPD single points in PySCF, in four functionals in SMD water, and in ωB97M-V also in C-PCM and a vacuum, 15 runs (26 atoms): 806 to 1,468 s each on 8 vCPUs (AMD EPYC, Intel Xeon).", "relaxation of the lowest candidates by B3LYP-D4 in C-PCM water, in PySCF (11 atoms): 675 s on 8 vCPUs (Intel Xeon).", "vibrations by B3LYP-D4 in C-PCM water, in PySCF (11 atoms): 156 s on 16 vCPUs (AMD EPYC).", "relaxation of the lowest candidates by B3LYP-D4 in C-PCM water, in PySCF, 8 runs (2 to 15 atoms): 12 to 165 s each on 4 vCPUs (AMD EPYC, Intel Xeon).", "vibrations by B3LYP-D4 in C-PCM water, in PySCF, 4 runs (2 to 15 atoms): 7 to 311 s each on 4 vCPUs (AMD EPYC).", "search by a learned potential (OrbMol-v2) plus a model of solvation, 3 runs (2 to 7 atoms): 11 to 144 s each on 4 vCPUs (AMD EPYC).", "def2-TZVPD single points in PySCF, in four functionals in SMD water, and in ωB97M-V also in C-PCM and a vacuum, 5 runs (2 to 15 atoms): 11 to 511 s each on 4 vCPUs (AMD EPYC)."]}